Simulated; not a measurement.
{"material": "amorphous Al₀.₇Ta₀.₃O₁.₈ on Si₃Ge", "family": "amorphous insulators on silicon, germanium and other cubic channels", "design": {"channel": "Si3Ge", "host": "Al", "guest": "Ta", "share": 0.3, "nitrogen": 0}, "what": "one cell of amorphous Al₀.₇Ta₀.₃O₁.₈", "formula": "Al28Ta12O72", "method": "Quenched from the melt with the learned potential PET-MAD, which also gave the vibrations, and relaxed with its cell in r²SCAN (our DFT code). The gap with vibrations is from one snapshot, so its difference from the gap at rest is noisy. A gap is at Γ. It passes over one filled level for every 20 anions, and up to as many empty ones that are spread over fewer than ten atoms. The number of empty levels that are passed over is 4 in r²SCAN, 4 in HSE06, and in dielectric-dependent PBE0 4 at rest and 3 in the snapshot. So those four gaps may not all end on the same level. With 3 empty levels passed over in each, and the same filled ones, the gaps would be 4.23, 5.42, 6.97 and 6.59 eV. Our DFT code is version 0.2.0, and VASP is version 6.6.1, in our patched build r10. PET-MAD gives forces in two ways, as the gradient of its energy and by a quicker direct prediction, which needn't agree with it. This cell was quenched with the gradient, and the glasses in the method's own check against measurements with the direct forces. The optical permittivity is from r²SCAN in VASP.", "check_against_measurements": {"summary": "This method failed its check, against internal photoemission from one group on 12 channels and photoemission from seven groups on silicon. Between channels, a change in the insulator's conduction edge over the channel's valence edge was 0.68 eV off (root mean square), where 0.5 was allowed and predicting no change gives 0.70. A change of insulator was 0.69 eV off for electrons, against 0.64, and 0.87 for holes, against 0.92. Without silica, both were about twice as far off as predicting no change. Against internal photoemission, the conduction edges of insulators other than silica lay 0.5 eV too low on silicon, on average, and 0.5 eV too high on germanium. Barriers for holes were 0.7 eV too high on average, and Al₂O₃'s and HfO₂'s on silicon 0.9 to 2.3 eV too high. Nine of the alloy channels weren't compared, SiGe among them. The channel's gap, which the barrier for electrons subtracts, is unchecked, as are the density, the permittivity and the bonds.", "properties": {}}, "caveats": ["By our own rule, a cell is partly crystallised if its cations' strongest Bragg peak is over half a perfect crystal's. Glassy ones have 0.15 to 0.4 of it, and some lie between.", "The hybrid's gaps of these glasses can miss those of real films by about 2 eV either way. Silica's is 9.9 eV against a measured 8.9 (Afanas'ev and Stesmans, 2000)."], "quench_ps": 13.8, "partly_crystallised": false, "density_g_cm3": 4.447, "optical_permittivity_zz": 3.053, "gap_ev": {"r2scan": 4.281, "hse06": 5.475, "dielectric_dependent_pbe0": 7.021, "dielectric_dependent_pbe0_with_vibrations": 6.593}, "cations": {"Al": {"anions_around": 4.357, "median_bond_angstrom": 1.791}, "Ta": {"anions_around": 5.667, "median_bond_angstrom": 1.971}}, "largest_force_left_ev_angstrom": 0.018, "structure_from_learned_potential": {"lattice_angstrom": [[11.52, 0.0, 0.0], [0.0, 11.52, 0.0], [0.0, 0.0, 11.52]], "sites_fractional": [["O", 0.7378, 0.6888, 0.7713], ["O", 0.7468, 0.3727, 0.7791], ["O", 0.5014, 0.1466, 0.4502], ["Al", 0.8014, 0.6608, 0.2812], ["Al", 0.3214, 0.834, 0.0346], ["O", 0.5416, 0.5124, 0.8296], ["O", 0.1406, 0.5687, 0.239], ["Al", 0.2513, 0.2957, 0.9705], ["Al", 0.2879, 0.9019, 0.5926], ["O", 0.9348, 0.0368, 0.614], ["Al", 0.1327, 0.3098, 0.7294], ["O", 0.3755, 0.4973, 0.2353], ["O", 0.1925, 0.9077, 0.9933], ["Al", 0.5061, 0.273, 0.3657], ["Al", 0.9589, 0.3724, 0.5624], ["Al", 0.6749, 0.9375, 0.2579], ["Ta", 0.042, 0.8247, 0.9621], ["O", 0.3253, 0.6182, 0.8587], ["Al", 0.4968, 0.6347, 0.6098], ["O", 0.6264, 0.5374, 0.6067], ["O", 0.3615, 0.1031, 0.2494], ["O", 0.9779, 0.3544, 0.7147], ["Ta", 0.8088, 0.4435, 0.0679], ["Al", 0.0949, 0.7239, 0.2429], ["O", 0.3262, 0.9041, 0.4327], ["O", 0.7961, 0.9219, 0.7564], ["O", 0.342, 0.3031, 0.3683], ["Al", 0.6708, 0.8258, 0.7205], ["O", 0.5089, 0.419, 0.4356], ["O", 0.5862, 0.8949, 0.1442], ["O", 0.5147, 0.5303, 0.0604], ["O", 0.8732, 0.1702, 0.2233], ["O", 0.6732, 0.3005, 0.3617], ["O", 0.4993, 0.2817, 0.2039], ["O", 0.4292, 0.8714, 0.9358], ["Ta", 0.5574, 0.014, 0.5217], ["Al", 0.3565, 0.6485, 0.2039], ["O", 0.8049, 0.3848, 0.5495], ["O", 0.1739, 0.3596, 0.8624], ["O", 0.3363, 0.9015, 0.1719], ["O", 0.1977, 0.1083, 0.3982], ["Al", 0.2451, 0.4939, 0.5967], ["O", 0.2121, 0.1516, 0.9638], ["O", 0.7412, 0.6012, 0.1482], ["O", 0.7664, 0.5502, 0.9319], ["O", 0.8857, 0.1442, 0.8263], ["Ta", 0.5831, 0.9454, 0.9893], ["Al", 0.5959, 0.6541, 0.1086], ["O", 0.2466, 0.7507, 0.5731], ["O", 0.7057, 0.7731, 0.3169], ["Ta", 0.0284, 0.4822, 0.3063], ["O", 0.0063, 0.2458, 0.4989], ["O", 0.5057, 0.6926, 0.2319], ["O", 0.5665, 0.9218, 0.3784], ["O", 0.9986, 0.9891, 0.0669], ["Al", 0.7897, 0.9927, 0.6216], ["Al", 0.8786, 0.2992, 0.8205], ["O", 0.0599, 0.7373, 0.094], ["Al", 0.7293, 0.2225, 0.2353], ["O", 0.6366, 0.0982, 0.2369], ["O", 0.1068, 0.7338, 0.845], ["Ta", 0.6854, 0.5193, 0.7738], ["O", 0.5274, 0.7501, 0.7029], ["O", 0.2653, 0.7236, 0.3046], ["O", 0.0045, 0.9625, 0.8524], ["O", 0.2749, 0.5424, 0.4514], ["O", 0.736, 0.002, 0.9807], ["O", 0.1609, 0.9791, 0.586], ["O", 0.9535, 0.6606, 0.2975], ["O", 0.5882, 0.9246, 0.8128], ["Al", 0.3681, 0.4522, 0.379], ["Al", 0.5587, 0.7643, 0.3576], ["Al", 0.4485, 0.8681, 0.7776], ["Ta", 0.683, 0.4375, 0.465], ["O", 0.7442, 0.5505, 0.3773], ["O", 0.3007, 0.8473, 0.7458], ["Al", 0.1439, 0.0477, 0.0391], ["Ta", 0.2277, 0.2271, 0.2712], ["O", 0.1426, 0.0919, 0.1915], ["Al", 0.4251, 0.3975, 0.1246], ["O", 0.6848, 0.0967, 0.581], ["Al", 0.424, 0.5293, 0.9305], ["O", 0.8255, 0.9386, 0.2332], ["O", 0.982, 0.0316, 0.3919], ["O", 0.4707, 0.6938, 0.4651], ["Al", 0.004, 0.0729, 0.7501], ["Ta", 0.0709, 0.0978, 0.5153], ["O", 0.107, 0.8807, 0.2747], ["Al", 0.4934, 0.1259, 0.1711], ["O", 0.6333, 0.7466, 0.9899], ["O", 0.1085, 0.1617, 0.6951], ["O", 0.8935, 0.36, 0.9612], ["O", 0.1422, 0.5733, 0.6752], ["O", 0.9128, 0.4488, 0.1922], ["O", 0.6841, 0.8823, 0.5751], ["O", 0.7142, 0.3294, 0.1229], ["Ta", 0.2333, 0.6852, 0.7465], ["O", 0.21, 0.3529, 0.608], ["O", 0.2743, 0.3026, 0.132], ["O", 0.005, 0.4833, 0.4661], ["Al", 0.8498, 0.9883, 0.8845], ["Al", 0.7641, 0.707, 0.9256], ["Al", 0.3082, 0.6984, 0.4479], ["O", 0.5065, 0.0845, 0.0272], ["O", 0.8758, 0.8036, 0.9487], ["O", 0.4398, 0.9633, 0.6276], ["Ta", 0.9542, 0.0299, 0.2301], ["O", 0.1052, 0.3338, 0.2967], ["O", 0.3695, 0.5688, 0.6496], ["O", 0.3264, 0.6876, 0.0657], ["O", 0.3807, 0.388, 0.9748], ["Ta", 0.2557, 0.9587, 0.2974]]}, "structure_after_r2scan": {"lattice_angstrom": [[11.615, 0.132, 0.106], [0.132, 11.105, 0.006], [0.106, 0.006, 11.81]], "sites_fractional": [["O", 0.7253, 0.6951, 0.7841], ["O", 0.7421, 0.3752, 0.7841], ["O", 0.5053, 0.1517, 0.4504], ["Al", 0.7929, 0.6546, 0.2827], ["Al", 0.3195, 0.8188, 0.0202], ["O", 0.5326, 0.5231, 0.8493], ["O", 0.141, 0.5857, 0.2524], ["Al", 0.2531, 0.2937, 0.9691], ["Al", 0.2911, 0.9113, 0.595], ["O", 0.9318, 0.0316, 0.609], ["Al", 0.1326, 0.3104, 0.7259], ["O", 0.3743, 0.4929, 0.2382], ["O", 0.1898, 0.892, 0.9833], ["Al", 0.5153, 0.2739, 0.359], ["Al", 0.9563, 0.3753, 0.5607], ["Al", 0.6797, 0.9381, 0.2558], ["Ta", 0.0348, 0.8249, 0.9547], ["O", 0.3247, 0.6382, 0.8616], ["Al", 0.4922, 0.6356, 0.614], ["O", 0.6193, 0.5342, 0.6189], ["O", 0.3709, 0.0825, 0.2561], ["O", 0.9769, 0.3617, 0.7099], ["Ta", 0.8208, 0.4403, 0.0674], ["Al", 0.0613, 0.7225, 0.2274], ["O", 0.3273, 0.8976, 0.4362], ["O", 0.7881, 0.9254, 0.7515], ["O", 0.3472, 0.2976, 0.3677], ["Al", 0.6632, 0.8319, 0.7221], ["O", 0.5082, 0.4211, 0.4348], ["O", 0.5684, 0.9318, 0.1528], ["O", 0.5203, 0.5194, 0.0704], ["O", 0.8849, 0.1737, 0.2276], ["O", 0.679, 0.3069, 0.3606], ["O", 0.5033, 0.2719, 0.2051], ["O", 0.4293, 0.8694, 0.9332], ["Ta", 0.5584, 0.016, 0.5222], ["Al", 0.3697, 0.648, 0.2056], ["O", 0.8032, 0.3833, 0.5497], ["O", 0.1759, 0.3509, 0.8579], ["O", 0.3251, 0.8936, 0.1511], ["O", 0.1935, 0.094, 0.392], ["Al", 0.248, 0.4984, 0.595], ["O", 0.222, 0.1429, 0.9662], ["O", 0.7432, 0.5916, 0.1545], ["O", 0.7609, 0.5518, 0.94], ["O", 0.8783, 0.1458, 0.8159], ["Ta", 0.5756, 0.9532, 0.9867], ["Al", 0.6016, 0.6423, 0.1141], ["O", 0.2628, 0.7531, 0.5803], ["O", 0.7036, 0.7793, 0.3059], ["Ta", 0.034, 0.4788, 0.3054], ["O", 0.0057, 0.2451, 0.4951], ["O", 0.5148, 0.6911, 0.234], ["O", 0.5686, 0.9241, 0.3818], ["O", 0.0077, 0.9882, 0.0663], ["Al", 0.787, 0.9939, 0.6181], ["Al", 0.8778, 0.3053, 0.8147], ["O", 0.0391, 0.7262, 0.0824], ["Al", 0.7403, 0.2263, 0.2396], ["O", 0.6505, 0.1017, 0.2476], ["O", 0.0998, 0.7313, 0.84], ["Ta", 0.672, 0.5243, 0.7847], ["O", 0.5219, 0.7548, 0.7045], ["O", 0.2954, 0.7399, 0.3039], ["O", 0.997, 0.9621, 0.8476], ["O", 0.2814, 0.5529, 0.4544], ["O", 0.7266, 0.0057, 0.9728], ["O", 0.1551, 0.9721, 0.5827], ["O", 0.9395, 0.6589, 0.294], ["O", 0.58, 0.9363, 0.8122], ["Al", 0.3673, 0.452, 0.3804], ["Al", 0.5613, 0.7636, 0.3595], ["Al", 0.4425, 0.8772, 0.7781], ["Ta", 0.6783, 0.4385, 0.4737], ["O", 0.7324, 0.5603, 0.3894], ["O", 0.2952, 0.8629, 0.7485], ["Al", 0.1551, 0.0382, 0.0429], ["Ta", 0.2429, 0.2145, 0.272], ["O", 0.1543, 0.0778, 0.1919], ["Al", 0.4259, 0.3888, 0.1264], ["O", 0.6847, 0.1027, 0.5752], ["Al", 0.413, 0.5498, 0.9533], ["O", 0.8307, 0.9362, 0.2208], ["O", 0.9781, 0.0203, 0.3884], ["O", 0.4795, 0.6939, 0.4698], ["Al", 0.9979, 0.071, 0.7418], ["Ta", 0.0658, 0.0892, 0.5069], ["O", 0.1043, 0.8678, 0.2688], ["Al", 0.5067, 0.1014, 0.1765], ["O", 0.6337, 0.7563, 0.0108], ["O", 0.1031, 0.1596, 0.69], ["O", 0.8999, 0.3584, 0.954], ["O", 0.1437, 0.5805, 0.6727], ["O", 0.9286, 0.4431, 0.1858], ["O", 0.6817, 0.8802, 0.5771], ["O", 0.7261, 0.3259, 0.1225], ["Ta", 0.2345, 0.6916, 0.7443], ["O", 0.2089, 0.3539, 0.6055], ["O", 0.2808, 0.2879, 0.1324], ["O", 0.9976, 0.4847, 0.4587], ["Al", 0.8411, 0.9878, 0.8766], ["Al", 0.7577, 0.7127, 0.932], ["Al", 0.3202, 0.7166, 0.4486], ["O", 0.5029, 0.0984, 0.0256], ["O", 0.8669, 0.8136, 0.943], ["O", 0.4371, 0.9719, 0.6267], ["Ta", 0.9606, 0.0245, 0.2281], ["O", 0.1203, 0.3329, 0.2984], ["O", 0.369, 0.5644, 0.6578], ["O", 0.3459, 0.6683, 0.0623], ["O", 0.3675, 0.4011, 0.9849], ["Ta", 0.2597, 0.9347, 0.2904]]}, "run_times": ["r²SCAN and HSE06 on the channel's crystal in our DFT code (8 atoms): 120 s on 16 vCPUs (Intel Xeon).", "melt and quench of the insulator on the channel with PET-MAD, 10 runs (233 atoms): 605 to 1,490 s each on 16 vCPUs (AMD EPYC, Intel Xeon).", "r²SCAN relaxation of the stack in our DFT code, 10 runs (233 atoms): 104 to 267 s each on 16 vCPUs (AMD EPYC, Intel Xeon).", "melt, quench and vibrations of the glass with PET-MAD, on its energy's gradient, 6 runs (112 atoms): 3,404 to 3,529 s each on 4 vCPUs (AMD EPYC).", "r²SCAN relaxation of the glass in our DFT code, 6 runs (112 atoms): 133 to 341 s each on 16 vCPUs (AMD EPYC, Intel Xeon).", "levels of the glass in our DFT code, once with HSE06 and twice with dielectric-dependent PBE0, 6 runs (112 atoms): 190 to 817 s each on 16 vCPUs (AMD EPYC, Intel Xeon)."]}